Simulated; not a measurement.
{"formula": "CsLaPo2", "space_group": "R-3m", "property": "electric field gradients and quadrupole couplings", "method": {"name": "r²SCAN+rVV10", "program": "dft", "known_error": "In our tests on 74 crystals, 83 quadrupole couplings of various elements lay typically 10% from the measured ones, and within 25% four times in five, though small ones can be far off."}, "notes": ["The gradients are for atoms at rest. Vzz is the tensor's principal value of largest size. A coupling is the size of eQVzz/h, for the isotope's tabulated quadrupole moment Q (Stone, IAEA, INDC(NDS)-0833, 2021).", "Spin–orbit coupling is left out, which can move the gradients at and beside Po. In our tests it moved some heavy elements' by next to nothing, and Bi's in Bi₂Se₃ by over half.", "We haven't compared a gradient at Po with measurement, so the known error doesn't cover it.", "The remaining notes are on the crystal's structure and ground state.", "Nearly all the compounds of Po from which the hull is built are copies of like elements' compounds, so a missing competing phase is likelier than usual.", "Without spin–orbit coupling, the gap in r²SCAN+rVV10 of a compound of Pb, Bi or Po can be far wider than the real one, as it is in PbTe and Bi₂Te₃.", "With spin–orbit coupling a gap in r²SCAN+rVV10 is usually too narrow, so it needn't be nearer the real one than the gap without."], "structure": {"cell": {"a": 4.815, "c": 27.084}, "sites": [["Cs", "3a", 0, 0, 0], ["La", "3b", 0, 0, 0.5], ["Po", "6c", 0, 0, 0.2338]], "relaxed_in": "r²SCAN+rVV10", "starting_structure": "a guess, made by putting other elements into another crystal's structure, with its cell estimated from like compounds, by learned potentials and a fit to DFT's volumes"}, "values": {"sites": {"Cs": {"Vzz_1e21_V_per_m2": -6.97, "asymmetry": 0.0, "isotope": "133Cs", "quadrupole_coupling_size_MHz": 0.578, "highest_NQR_line_MHz": 0.124}, "La": {"Vzz_1e21_V_per_m2": 1.5, "asymmetry": 0.0, "Vzz_axis": "along c", "isotope": "139La", "quadrupole_coupling_size_MHz": 7.45, "highest_NQR_line_MHz": 1.6}, "Po": {"Vzz_1e21_V_per_m2": 0.88, "asymmetry": 0.0}}}, "ground_state": {"method": "r²SCAN+rVV10", "program": "dft", "energy_above_hull_meV_per_atom": 0, "magnetic_order": "none"}, "run_times": {"this_property": ["r²SCAN+rVV10 single point with electric field gradients (4 atoms, 256 k-points): 13 s on 4 vCPUs (Intel Xeon)."]}}